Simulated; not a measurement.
{"formula": "ZnSO4", "space_group": "Pnma", "property": "phonon spectrum", "method": {"name": "harmonic phonons by finite displacements in r²SCAN", "program": "Our DFT code for the forces and phonopy 4.13 for the interpolation, with our own scripts for the force constants and sums", "known_error": "In our tests of r²SCAN, 11 of 136 crystals with a measured structure had an imaginary mode, and in 7 crystals whose lowest mode was at 20i to 73i cm⁻¹, VASP's lay within 9 cm⁻¹ of it."}, "notes": ["The force constants are from frozen waves at 10 distinct wavevectors, on a superlattice that is at least 16 Å across.", "The LO–TO splitting is from Born charges and ε∞ found by perturbation theory in our DFT code with r²SCAN.", "The optical frequencies at Γ are without the shift of the longitudinal modes.", "The zone's boundary is listed only where a wave doubles the cell.", "The dispersion's lines are in the reciprocal axes of the conventional cell, and run from Γ up to the wave that doubles the primitive cell. A point with * is interpolated, which is least sure for the lowest branches, and can make a real mode imaginary. At ζ = 0 the longitudinal modes have their shift for that direction.", "A negative frequency is an imaginary one.", "Wavevectors q are in the reciprocal axes of the conventional cell.", "The remaining notes are on the crystal's structure and ground state.", "The gap in r²SCAN is typically 20 to 30% too narrow, by our tests."], "caution": "Some of these results are doubtful; see the notes after them.", "values": {"has_imaginary_modes": true, "most_imaginary_frequency_cm-1": -43, "most_imaginary_at": "Γ", "highest_frequency_cm-1": 1249, "optical_frequencies_at_gamma_cm-1": [-43, -39, 68, 97, 98, 108, 122, 132, 134, 136, 148, 151, 157, 159, 164, 175, 183, 192, 202, 209, 211, 214, 217, 220, 229, 229, 261, 268, 304, 311, 323, 331, 336, 433, 457, 460, 466, 480, 481, 482, 492, 581, 584, 584, 586, 590, 592, 599, 601, 668, 673, 678, 687, 975, 980, 981, 985, 1024, 1038, 1064, 1087, 1089, 1108, 1132, 1158, 1181, 1183, 1186, 1213], "highest_longitudinal_frequency_at_gamma_cm-1": 1249, "frequencies_at_zone_boundary_cm-1": {"q = (1/2, 0, 0)": [-39, -39, 53, 53, 63, 63, 119, 119, 128, 128, 140, 140, 140, 140, 160, 160, 164, 164, 169, 169, 189, 189, 192, 192, 216, 216, 244, 244, 248, 248, 297, 297, 323, 323, 330, 330, 446, 446, 464, 464, 480, 480, 488, 488, 582, 582, 586, 586, 594, 594, 601, 601, 670, 670, 683, 683, 978, 978, 995, 995, 1043, 1043, 1089, 1089, 1108, 1108, 1164, 1164, 1187, 1187, 1203, 1203], "q = (1/2, 0, 1/2)": [-37, -37, 72, 72, 92, 92, 116, 116, 126, 126, 130, 130, 140, 140, 159, 159, 171, 171, 183, 183, 191, 191, 194, 194, 232, 232, 237, 237, 247, 247, 260, 260, 305, 305, 324, 324, 453, 453, 473, 473, 479, 479, 491, 491, 579, 579, 585, 585, 596, 596, 598, 598, 672, 672, 685, 685, 974, 974, 985, 985, 1038, 1038, 1055, 1055, 1144, 1144, 1174, 1174, 1191, 1191, 1220, 1220], "q = (0, 0, 1/2)": [-36, -36, 89, 89, 94, 94, 126, 126, 133, 133, 141, 141, 143, 143, 156, 156, 181, 181, 186, 186, 191, 191, 197, 197, 207, 207, 214, 214, 249, 249, 273, 273, 303, 303, 320, 320, 453, 453, 472, 472, 482, 482, 489, 489, 583, 583, 587, 587, 593, 593, 596, 596, 673, 673, 685, 685, 973, 973, 991, 991, 1038, 1038, 1055, 1055, 1142, 1142, 1174, 1174, 1191, 1191, 1221, 1221], "q = (0, 1/2, 0)": [51, 51, 54, 54, 86, 86, 95, 95, 107, 107, 123, 123, 130, 130, 142, 142, 157, 157, 183, 183, 191, 191, 214, 214, 222, 222, 237, 237, 265, 265, 270, 270, 317, 317, 349, 349, 445, 445, 460, 460, 481, 481, 488, 488, 583, 583, 585, 585, 590, 590, 596, 596, 681, 681, 689, 689, 979, 979, 983, 983, 1030, 1030, 1083, 1083, 1105, 1105, 1116, 1116, 1203, 1203, 1235, 1235], "q = (0, 1/2, 1/2)": [52, 52, 70, 70, 108, 108, 113, 113, 139, 139, 139, 139, 155, 155, 157, 157, 160, 160, 169, 169, 191, 191, 206, 206, 214, 214, 220, 220, 228, 228, 272, 272, 315, 315, 317, 317, 454, 454, 466, 466, 488, 488, 491, 491, 584, 584, 585, 585, 592, 592, 593, 593, 677, 677, 682, 682, 971, 971, 990, 990, 1037, 1037, 1054, 1054, 1154, 1154, 1162, 1162, 1191, 1191, 1218, 1218], "q = (1/2, 1/2, 1/2)": [57, 57, 57, 57, 106, 106, 106, 106, 131, 131, 131, 131, 155, 155, 155, 155, 176, 176, 176, 176, 188, 188, 188, 188, 217, 217, 217, 217, 260, 260, 260, 260, 313, 313, 313, 313, 460, 460, 460, 460, 491, 491, 491, 491, 583, 583, 583, 583, 594, 594, 594, 594, 680, 680, 680, 680, 979, 979, 979, 979, 1047, 1047, 1047, 1047, 1154, 1154, 1154, 1154, 1208, 1208, 1208, 1208], "q = (1/2, 1/2, 0)": [57, 57, 57, 57, 90, 90, 90, 90, 107, 107, 107, 107, 159, 159, 159, 159, 181, 181, 181, 181, 193, 193, 193, 193, 218, 218, 218, 218, 273, 273, 273, 273, 326, 326, 326, 326, 453, 453, 453, 453, 486, 486, 486, 486, 584, 584, 584, 584, 594, 594, 594, 594, 683, 683, 683, 683, 985, 985, 985, 985, 1061, 1061, 1061, 1061, 1110, 1110, 1110, 1110, 1218, 1218, 1218, 1218]}, "dispersion_cm-1": {"(ζ, 0, 0)": {"ζ = 0": [-43, -39, 0, 0, 0, 70, 98, 108, 122, 132, 134, 136, 142, 148, 151, 157, 159, 164, 175, 183, 192, 202, 211, 214, 217, 220, 227, 229, 245, 261, 268, 311, 323, 331, 331, 336, 433, 460, 460, 466, 480, 481, 482, 492, 581, 584, 584, 587, 590, 599, 601, 601, 668, 673, 678, 687, 975, 980, 985, 1001, 1024, 1064, 1087, 1089, 1107, 1108, 1158, 1181, 1183, 1186, 1188, 1213], "ζ = 1/4*": [-41, -39, 31, 31, 65, 66, 89, 114, 126, 135, 135, 138, 141, 148, 155, 159, 160, 162, 171, 186, 193, 193, 200, 203, 203, 225, 234, 242, 243, 261, 273, 315, 321, 325, 329, 335, 437, 455, 461, 466, 479, 481, 484, 491, 581, 583, 584, 586, 591, 598, 601, 601, 669, 672, 680, 686, 976, 979, 988, 1000, 1029, 1058, 1088, 1089, 1107, 1108, 1159, 1172, 1186, 1187, 1193, 1210], "ζ = 1/2": [-39, -39, 53, 53, 63, 63, 119, 119, 128, 128, 140, 140, 140, 140, 160, 160, 164, 164, 169, 169, 189, 189, 192, 192, 216, 216, 244, 244, 248, 248, 297, 297, 323, 323, 330, 330, 446, 446, 464, 464, 480, 480, 488, 488, 582, 582, 586, 586, 594, 594, 601, 601, 670, 670, 683, 683, 978, 978, 995, 995, 1043, 1043, 1089, 1089, 1108, 1108, 1164, 1164, 1187, 1187, 1203, 1203]}, "(0, ζ, 0)": {"ζ = 0": [-39, 0, 0, 0, 29, 68, 97, 98, 108, 122, 132, 134, 148, 151, 157, 159, 164, 175, 183, 188, 192, 202, 209, 211, 214, 219, 220, 229, 229, 261, 268, 304, 311, 323, 331, 362, 433, 457, 460, 466, 480, 481, 482, 492, 581, 584, 584, 586, 590, 592, 599, 601, 668, 678, 687, 700, 975, 980, 981, 985, 1024, 1038, 1064, 1087, 1089, 1108, 1132, 1181, 1183, 1186, 1213, 1249], "ζ = 1/4*": [13, 29, 37, 39, 66, 67, 100, 102, 109, 122, 123, 124, 139, 139, 146, 152, 160, 170, 175, 187, 198, 202, 207, 213, 218, 219, 229, 238, 240, 264, 266, 293, 312, 322, 338, 358, 437, 453, 458, 465, 480, 481, 484, 490, 581, 584, 585, 585, 590, 591, 596, 599, 672, 681, 687, 697, 976, 981, 981, 985, 1026, 1036, 1069, 1088, 1092, 1110, 1122, 1146, 1191, 1204, 1222, 1244], "ζ = 1/2": [51, 51, 54, 54, 86, 86, 95, 95, 107, 107, 123, 123, 130, 130, 142, 142, 157, 157, 183, 183, 191, 191, 214, 214, 222, 222, 237, 237, 265, 265, 270, 270, 317, 317, 349, 349, 445, 445, 460, 460, 481, 481, 488, 488, 583, 583, 585, 585, 590, 590, 596, 596, 681, 681, 689, 689, 979, 979, 983, 983, 1030, 1030, 1083, 1083, 1105, 1105, 1116, 1116, 1203, 1203, 1235, 1235]}, "(0, 0, ζ)": {"ζ = 0": [-43, -39, 0, 0, 0, 68, 97, 98, 108, 125, 132, 136, 148, 151, 157, 159, 159, 164, 183, 192, 198, 202, 209, 214, 217, 220, 223, 229, 229, 261, 268, 304, 323, 331, 333, 336, 433, 457, 460, 470, 480, 481, 482, 492, 581, 584, 586, 590, 592, 598, 600, 601, 668, 673, 678, 687, 975, 981, 985, 985, 1024, 1038, 1068, 1087, 1089, 1132, 1158, 1181, 1183, 1186, 1213, 1232], "ζ = 1/4*": [-42, -37, 46, 55, 91, 97, 101, 112, 122, 127, 129, 136, 145, 154, 155, 162, 167, 170, 183, 194, 202, 205, 205, 208, 212, 212, 218, 229, 230, 250, 266, 293, 307, 314, 327, 332, 443, 454, 468, 470, 480, 481, 485, 491, 581, 584, 586, 590, 591, 595, 599, 599, 666, 676, 679, 687, 974, 977, 985, 988, 1030, 1038, 1057, 1083, 1120, 1129, 1164, 1180, 1185, 1204, 1205, 1228], "ζ = 1/2": [-36, -36, 89, 89, 94, 94, 126, 126, 133, 133, 141, 141, 143, 143, 156, 156, 181, 181, 186, 186, 191, 191, 197, 197, 207, 207, 214, 214, 249, 249, 273, 273, 303, 303, 320, 320, 453, 453, 472, 472, 482, 482, 489, 489, 583, 583, 587, 587, 593, 593, 596, 596, 673, 673, 685, 685, 973, 973, 991, 991, 1038, 1038, 1055, 1055, 1142, 1142, 1174, 1174, 1191, 1191, 1221, 1221]}}, "density_of_states": {"bin_width_cm-1": 100, "percent_of_modes": [7, 23, 13, 6, 11, 11, 6, 0, 0, 6, 6, 7, 4], "percent_imaginary": 1.2}, "mean_frequency_cm-1": null, "zero_point_energy_meV_per_atom": null, "vibrational_entropy_J_per_K_mol_atoms": null, "isochoric_heat_capacity_J_per_K_mol_atoms": null}, "structure": {"cell": {"a": 8.615, "b": 6.678, "c": 4.763}, "sites": [["Zn", "4a", 0, 0, 0], ["S", "4c", 0.1785, 0.25, 0.4709], ["O", "4c", 0.1261, 0.25, 0.7676], ["O", "4c", 0.353, 0.25, 0.453], ["O", "8d", 0.125, 0.0663, 0.3331]], "relaxed_in": "r²SCAN", "starting_structure": "a measured one from the Crystallography Open Database"}, "measured": ["The measured heat capacity is 16.51 J/(K·mol of atoms), at 298 K (assessed by DeKock, Bureau of Mines Information Circular 8910, 1982).", "The measured standard entropy is 18.41 J/(K·mol of atoms), at 298.15 K, from the measured heat capacity (Weller, RI 6669, 1965).", "A measured heat capacity is at constant pressure, and so tends to lie above one at constant volume. It also includes any share of the spins and of the conduction electrons.", "A measured entropy includes any share of the spins and of the conduction electrons, and what expansion adds, which a value at a fixed volume leaves out."], "ground_state": {"method": "r²SCAN", "program": "our DFT code", "energy_above_hull_meV_per_atom": 0, "magnetic_order": "none"}, "notes_on_the_results": {"notes": ["There are imaginary modes at 4 of the 10 wavevectors that were calculated. The lowest calculated mode is 43i cm⁻¹ at Γ. It has 91% of its kinetic energy on Zn. Zn moves furthest. So the crystal would distort at 0 K, unless zero-point motion prevents it. Heat can make such a structure stable, which harmonic phonons can't show.", "The sums over the modes don't count as values, since they need every mode to be real. With every imaginary mode, which is 1.2% of all, taken as a real one of the same size, the sums over the zone give a mean frequency of 488 cm⁻¹, a zero-point energy of 90.8 meV per atom, and at 298 K an entropy of 18.6 and a heat capacity of 16.3 J/(K·mol of atoms). The lowest gap in the spectrum runs from 362 to 433 cm⁻¹."]}, "run_times": {"this_property": ["Our DFT code, r²SCAN single point (24 atoms, 64 k-points): 19 s on 4 vCPUs (AMD EPYC).", "Our DFT code, r²SCAN single point, 133 runs: from 7 s (24 atoms, 64 k-points) to 49 s (96 atoms, 16 k-points) on 16 vCPUs, summing to 51 min.", "Our DFT code, r²SCAN DFPT permittivity and Born charges with their ground state (24 atoms, 36 k-points, further k-points of its own for the field's response): 17 s on 16 vCPUs (AMD EPYC).", "phonopy, phonon spectrum and thermal properties from given force constants (24 atoms): 6 s on 4 vCPUs (AMD EPYC).", "phonopy, phonon density of states from given force constants (24 atoms): 3 s on 4 vCPUs (AMD EPYC).", "phonopy, phonon dispersion from given force constants (24 atoms): 2 s on 4 vCPUs (AMD EPYC).", "Together these used 14 vCPU-hours."]}}